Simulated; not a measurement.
{"formula": "Hg5Re2O10", "space_group": "P2_1/c", "property": "effective masses", "method": {"name": "r²SCAN+rVV10 without spin–orbit coupling or phonons, as the bare bands' conductivity masses, averaged over each edge's carriers at 300 K", "program": "The DFT code and BoltzTraP2 26.3.1", "known_error": "We have no test on bands as narrow as its holes', whose masses depend strongly on the functional, and whose real carriers often hop as small polarons, while in our tests the electrons' masses of 12 semiconductors were 8% off HSE06's."}, "notes": ["A carrier's mass is the harmonic mean over directions.", "The distance to the next band is the least at one k-point, among the states within 0.1 eV of the edge.", "A density-of-states mass gives the effective density of states at 300 K, and can lie under the conductivity mass where a band isn't parabolic.", "Coordinates of k are in the reciprocal axes of the conventional cell.", "The remaining notes are on the crystal's structure and ground state.", "The gap in r²SCAN+rVV10 is typically 20 to 30% too narrow, by our tests."], "structure": {"cell": {"a": 6.46, "b": 11.593, "c": 7.851, "beta": 98.54}, "sites": [["Hg", "2a", 0, 0, 0], ["Hg", "4e", 0.3819, 0.2198, 0.1625], ["Hg", "4e", 0.4917, 0.5874, 0.6983], ["Re", "4e", 0.1081, 0.6544, 0.0272], ["O", "4e", 0.0389, 0.5739, 0.8422], ["O", "4e", 0.1069, 0.1735, 0.3689], ["O", "4e", 0.1886, 0.7106, 0.4695], ["O", "4e", 0.3056, 0.0504, 0.0581], ["O", "4e", 0.3164, 0.5907, 0.1591]], "relaxed_in": "r²SCAN+rVV10", "starting_structure": "a calculated one from the Materials Project"}, "values": {"electron_mass_mₑ": 0.4, "electron_masses_by_direction_mₑ": {"along b": 0.25, "at 20° from the normal to the bc plane": 0.39, "at 20° from c": 1.0}, "electron_mass_within_layers_mₑ": 0.31, "electron_density_of_states_mass_mₑ": 0.45, "effective_density_of_conduction_states_at_300_K_per_cm3": 7.6e+18, "conduction_bottom_at": "Γ", "distance_to_the_next_conduction_band_eV": 1.25, "hole_mass_mₑ": 3.1, "hole_masses_by_direction_mₑ": {"along [10−1]": 2.6, "at 11° from [101]": 3.4, "along b": 3.4}, "hole_mass_within_layers_mₑ": 3.4, "hole_density_of_states_mass_mₑ": 2.8, "effective_density_of_valence_states_at_300_K_per_cm3": 1.2e+20, "valence_top_at": "zone-boundary point k = (0.5, 0, 0)", "distance_to_the_next_valence_band_eV": 0.0}, "ground_state": {"method": "r²SCAN+rVV10", "program": "dft", "energy_above_hull_meV_per_atom": 0, "magnetic_order": "none"}, "run_times": {"this_property": ["r²SCAN+rVV10 single point with band energies, 6 runs (34 atoms, 18 k-points): from 20 s (bands at 38 k-points) to 2.0 min (bands at 320 k-points) on 16 vCPUs (AMD EPYC), summing to 7.7 min.", "BoltzTraP2, band interpolation and Boltzmann transport (34 atoms, 5 bands, 690 irreducible k-points): 22 s on 4 vCPUs (AMD EPYC).", "Together these used 2.1 vCPU-hours."]}}